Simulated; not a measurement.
{"material": "amorphous Si₆₃Zn₁₉Ti₁₈ oxide", "nominal_atomic_percent": {"O": 64.41, "Si": 22.42, "Ti": 6.41, "Zn": 6.76}, "how_its_cells_were_made": "The learned potential PET-MAD-S 1.6 cooled 6 melts of about 100 atoms (starting temperature 3800 to 4200 K) at 84 to 91 K/ps, with its pressure corrected to DFT's, to 45% of their starting temperature, and then to 300 K in a few ps. VASP, in r²SCAN+rVV10 without spin, then relaxed each glass's atoms and volume at 0 K. Springs kept the hot anions from pairing. So fast a quench leaves more disorder than a real glass has, and the composition may really crystallise or unmix.", "cells": 6, "density": {"method": "The volume that VASP's r²SCAN+rVV10 gave after the learned potential's quench.", "known_error": "It was 4% from the measured density (root mean square) in 45 oxide glasses and dense films.", "g_per_cm3": 2.89}, "thermal_conductivity": {"method": "Calculated by the harmonic theory of Allen and Feldman, in r²SCAN+rVV10 without spin, by our plane-wave PAW DFT code. That relaxed each cell's atoms again at its volume, to 0.003 eV/Å, and found its force constants by perturbation theory, at 500 eV and Γ. They were interpolated to 4×4×4 wavevectors, with the long-ranged forces of the Born charges. A mode's diffusivity sums its couplings to the others by the heat flux, and we gave that sum's delta function a Gaussian's standard deviation of 1.3 to 1.4 meV, which is four spacings of the lower half of the modes. The modes have Bose–Einstein statistics, and the structure is frozen at every temperature. Anharmonicity, the long free paths of sound waves, any electrons' heat and a film's interfaces are left out.", "known_error": "It usually reads low, and it failed its check on films. For about 55 bulk oxide glasses at room temperature, it gave a median 0.8 of the measured value, and 0.65 to 1.1 for eight in ten. About a quarter of those were measured as diffusivities, which we multiplied by our own heat capacities. For 19 oxide and nitride films the median was 0.8 too, but that range was 0.5 to 1.6, and it predicted the changes between one laboratory's films no better than assuming none. In–Zn and In–Ga–Zn oxides read 0.45 to 0.75, and no oxide of Hf or Zr could be checked. Other temperatures are nearly unchecked, and the cold values can be much lower still, as Si₃N₄'s was at 100 K.", "numerical_tests": "In tests on three to fourteen oxide cells each, other k-points, a higher cutoff or HSE06 moved the value at 300 K by under 2%. Twice the atoms moved Al₂O₃'s by 2%, and SiO₂'s by −1 ± 8%. VASP's force constants, with our own sum, agreed within 3% in two cells.", "at_300_k_w_per_m_k": 0.774, "its_standard_error_over_the_cells": 0.02, "by_cell_at_300_k_w_per_m_k": {"1": 0.858, "2": 0.786, "3": 0.725, "4": 0.782, "5": 0.757, "6": 0.736}, "thermal_diffusivity_at_300_k_mm2_per_s": 0.404, "by_temperature_w_per_m_k": {"100 K": 0.416, "150 K": 0.557, "200 K": 0.653, "250 K": 0.722, "300 K": 0.774, "400 K": 0.847, "500 K": 0.892, "600 K": 0.922}}, "minimum_thermal_conductivity": {"method": "Cahill and Pohl's formula, for comparison, with the speeds of sound from Voigt's averages of VASP's r²SCAN+rVV10 elastic constants. For those a learned potential proposed how the ions follow a strain.", "known_error": "For about 75 oxides and nitrides, the value at 300 K was a median 1.0 times the measured one, and 0.7 to 1.6 for eight in ten. Such cells' Young's moduli average about a fifth under the measured ones, so the speeds are probably a tenth low.", "longitudinal_and_transverse_speeds_km_per_s": [5.16, 2.99], "at_300_k_w_per_m_k": 0.96, "at_high_temperature_w_per_m_k": 1.1}, "thermodynamics": {"method": "Our harmonic sums over the same r²SCAN+rVV10 modes of our DFT code, at constant volume.", "known_error": "They weren't checked against measurements. They leave out anharmonicity, expansion, the glass transition and the configurational entropy.", "heat_capacity_j_per_g_k": {"100 K": 0.262, "150 K": 0.395, "200 K": 0.503, "250 K": 0.592, "300 K": 0.664, "400 K": 0.772, "500 K": 0.843, "600 K": 0.89}, "vibrational_entropy_at_300_k_j_per_k_and_mole_of_atoms": 16.4, "zero_point_energy_mev_per_atom": 92.6}, "vibrations": {"method": "Our sums over the same harmonic r²SCAN+rVV10 modes and Allen–Feldman diffusivities of our DFT code, with the cells pooled. A participation ratio is 1 where all atoms share a mode's energy equally.", "known_error": "They weren't checked against measurements. In four cells of various glasses, VASP's wavenumbers agreed within about 5 cm⁻¹ (root mean square). So small a cell describes the lowest band poorly, and overstates a localised mode's participation ratio.", "columns": ["per cent of the modes", "their mean diffusivity in mm²/s", "per cent of the conductivity at 300 K", "their mean participation ratio at Γ", "per cent of the infrared intensity at Γ, by the Born charges of every cell"], "by_wavenumber_per_cm": {"0 to 100": [8.0, 0.711, 21.6, 0.31, 0.3], "100 to 200": [14.1, 0.566, 29.4, 0.41, 1.1], "200 to 300": [13.4, 0.429, 19.7, 0.45, 2.3], "300 to 400": [12.8, 0.312, 12.3, 0.44, 5.6], "400 to 500": [10.8, 0.248, 7.2, 0.39, 9.0], "500 to 600": [7.1, 0.223, 3.5, 0.3, 5.9], "600 to 700": [5.4, 0.192, 1.9, 0.25, 5.0], "700 to 800": [5.7, 0.169, 1.4, 0.24, 8.0], "800 to 900": [4.8, 0.114, 0.6, 0.14, 12.3], "900 to 1000": [6.0, 0.158, 0.8, 0.15, 22.0], "1000 to 1100": [6.9, 0.222, 1.0, 0.19, 19.2], "1100 to 1200": [4.3, 0.257, 0.5, 0.12, 8.0], "1200 to 1300": [0.7, 0.135, 0.0, 0.04, 1.2]}}, "dielectric_response": {"method": "Perturbation theory in r²SCAN+rVV10 by our DFT code, on a shifted 2×2×2 mesh, with the ions' part from the harmonic modes at Γ. One soft mode can dominate that part in a cell, so these are medians over every cell.", "known_error": "These weren't themselves checked against measurements. In 356 oxide cells both constants were a median 2% above those of a method in VASP, whose static constant erred by about 25% against measured oxides. That one was 1.6 to 1.8 times too high for five of nine films with much La or Zr, and only 0.4 to 0.6 of the four highest measured constants, those of Nb₂O₅, SrTa₂O₆, LaLuO₃ and a bismuth borate.", "electronic_dielectric_constant": 2.7, "static_dielectric_constant": 6.25, "mean_born_charges_e": {"O": -1.78, "Si": 3.4, "Ti": 3.94, "Zn": 2.06}}, "run_times": ["r²SCAN+rVV10 relaxation, perturbation theory with a field and Allen–Feldman sums in our DFT code, 6 runs (98 to 101 atoms): 453 to 537 s each on 16 vCPUs (AMD EPYC)."]}